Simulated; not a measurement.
{"formula": "Ba5MgZn4", "space_group": "P4/mmm", "property": "plasma frequency and Fermi velocity", "method": {"name": "r²SCAN", "program": "The DFT code and BoltzTraP2 26.3.1", "known_error": "In our tests on 28 metals, its plasma frequencies missed the measured ones by 13% in the median and were mostly too high, most of all in the magnets Fe and FeSn, at 1.7 and 2.6 times the measured."}, "notes": ["BoltzTraP2 interpolated the bands from 162 irreducible k-points. The sums over the Fermi surface are at 300 K, without spin–orbit coupling. The plasma frequency is Drude's, unscreened. All electrons are taken to have one mean free path λ, which isn't calculated. Correlations that make electrons heavier are left out."], "values": {"plasma_frequency_eV": 4.03, "rms_fermi_velocity_1e5_m_per_s": 5.55, "resistivity_times_mean_free_path_1e-16_ohm_m2": 17.5, "lowest_plasma_frequency_eV": 3.69, "highest_plasma_frequency_eV": 4.19, "resistivity_times_mean_free_path_along_best_axis_1e-16_ohm_m2": 15.8, "resistivity_times_mean_free_path_along_worst_axis_1e-16_ohm_m2": 22.3}, "structure": {"cell": {"a": 4.106, "c": 20.998}, "sites": [["Ba", "1a", 0, 0, 0], ["Ba", "2g", 0, 0, 0.1938], ["Ba", "2g", 0, 0, 0.3852], ["Mg", "1d", 0.5, 0.5, 0.5], ["Zn", "2h", 0.5, 0.5, 0.0961], ["Zn", "2h", 0.5, 0.5, 0.2921]], "relaxed_in": "r²SCAN", "starting_structure": "a calculated one from the Alexandria database"}, "ground_state": {"method": "r²SCAN", "program": "dft", "energy_above_hull_meV_per_atom": 34, "magnetic_order": "none"}, "notes_on_the_results": {"notes": ["The plasma frequency is 4.19 eV in the ab plane and 3.69 along c, with a root mean square of 4.03. On their own k-mesh, these sums have 0.72 states per eV and atom at the Fermi level.", "The resistivity times λ is 15.8 × 10⁻¹⁶ Ω m² in the ab plane and 22.3 along c, with a harmonic mean of 17.5."]}, "run_times": {"this_property": ["r²SCAN single point with band energies (10 atoms, 128 k-points, bands at 40 k-points): 21 s on 4 vCPUs (AMD EPYC).", "r²SCAN single point with band energies, 4 runs (10 atoms, 128 k-points): from 10 s (bands at 77 k-points) to 22 s (bands at 320 k-points) on 16 vCPUs (AMD EPYC), summing to 64 s.", "BoltzTraP2, band interpolation and Boltzmann transport, 3 runs (10 atoms, 11 bands): from 6 s (40 irreducible k-points) to 7 s (77 irreducible k-points) on 4 vCPUs (AMD EPYC), summing to 19 s.", "Together these used 20 vCPU-minutes."]}}